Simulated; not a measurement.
{"formula": "Pd2HfAl", "space_group": "Fm-3m", "property": "relaxed structure and ground state", "method": {"name": "vdW-DF2", "program": "VASP 6.6.1", "in_general": "The crystal is relaxed with density functional theory in VASP, a plane-wave PAW code, using vdW-DF2, a nonlocal van der Waals functional, with spin. DFT starts from a learned potential's guess (PET-MAD or PET-OMat) where that lies near the starting structure, and from the starting structure too where the guess goes far. A few collinear magnetic orders are tried wherever a moment survives, and the relaxation keeps the starting symmetry unless such an order lowers it. All this is at 0 K, for perfectly ordered crystals, without zero-point energy, spin–orbit coupling or a Hubbard U. VASP gives the energies, forces and stresses, and our own optimiser moves the atoms and the cell, with the stress corrected for the finite cutoff."}, "values": {"volume_Å3_per_atom": 17.69, "density_g_per_cm3": 9.81, "formation_energy_eV_per_atom": -0.744, "band_gap_eV": 0.0, "magnetic_order": "none"}, "structure": {"cell": {"a": 6.566}, "sites": [["Pd", "8c", 0.25, 0.25, 0.25], ["Hf", "4a", 0, 0, 0], ["Al", "4b", 0.5, 0.5, 0.5]], "relaxed_in": "vdW-DF2", "starting_structure": "a calculated one from the Materials Project", "before_relaxation": {"space_group": "Fm-3m", "cell": {"a": 6.379}, "sites": [["Pd", "8c", 0.25, 0.25, 0.25], ["Hf", "4a", 0, 0, 0], ["Al", "4b", 0.5, 0.5, 0.5]]}}, "notes_on_the_results": {"notes": ["Relaxed Pd₂HfAl: space group Fm-3m, 4 atoms in the primitive cell, 17.69 Å³ per atom, 9.81 g/cm³", "Neighbours: Pd has 4 Al at 2.84 Å, 4 Hf at 2.84 Å and 6 Pd at 3.28 Å. Hf has 8 Pd at 2.84 Å and 6 Al at 3.28 Å. Al has 8 Pd at 2.84 Å and 6 Hf at 3.28 Å.", "Formation energy: −0.744 eV per atom, from fcc Pd (space group Fm-3m, ferromagnetic in vdW-DF2, unlike the real metal), hcp Hf (space group P6_3/mmc) and fcc Al (space group Fm-3m).", "Magnetism: no moments. No lower state came from starting with parallel spins.", "Band gap (vdW-DF2): none, so it is a metal. The density of states at the Fermi level, averaged over about 0.1 eV, is 0.64 per eV per atom."]}, "run_times": {"this_calculation": ["VASP, vdW-DF2 single point, 3 runs (4 atoms, light settings): from 18 s (7×7×7 k-mesh) to 36 s (7×7×7 k-mesh, spin-polarised) on 16 vCPUs, summing to 84 s.", "The learned potential PET-OMat, finite-difference Hessian to precondition DFT's relaxation, 2 runs (4 atoms): 7 to 9 s each on 4 vCPUs (Intel Xeon).", "VASP, vdW-DF2 relaxation, 2 runs (4 atoms, 3 steps): 57 s (7×7×7 k-mesh) and 2.5 min (12×12×12 k-mesh) on 16 vCPUs (Intel Xeon).", "VASP, vdW-DF2 single point with band energies (4 atoms, 9×9×9 k-mesh, bands at 72 k-points): 41 s on 16 vCPUs (AMD EPYC).", "Together these used 90 vCPU-minutes."]}}